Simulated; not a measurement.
{"material": "amorphous Al₀.₆Dy₀.₄O₁.₅ on GaN", "family": "amorphous insulators on GaN and silicon carbide", "design": {"channel": "GaN", "host": "Al", "guest": "Dy", "share": 0.4, "nitrogen": 0}, "what": "one cell of amorphous Al₀.₆Dy₀.₄O₁.₅", "formula": "Al26Dy18O66", "method": "Quenched from the melt with the learned potential PET-MAD, which also gave the vibrations, and relaxed with its cell in r²SCAN (our DFT code). The gap with vibrations is from one snapshot, so its difference from the gap at rest is noisy. A gap is at Γ. It passes over one filled level for every 20 anions, and up to as many empty ones that are spread over fewer than ten atoms. The optical permittivity is from r²SCAN in VASP.", "check_against_measurements": {"summary": "Barriers for holes were compared with 18 photoemission values from three groups, mostly of simple oxides on GaN. A change of insulator within one group's values was 0.63 eV off, against 1.03 eV for predicting no change, but among the metal oxides alone it was hardly better than predicting no change. Barriers for electrons failed the same check (1.6 eV off, no better than no change), and oxynitrides, the interface's own dipole and the other properties are unchecked.", "properties": {"barrier for holes": {"bar": "missed, with an error in a change of 0.63 eV, where 0.5 was allowed and predicting no change gives 1.03", "least_change_taken_as_resolved": "0.65 eV"}}, "failed": {"barrier for electrons": "an error in a change of 1.63 eV, against a bar of 0.50 and 1.60 for predicting no change"}}, "known_limit": "Against 12 measured cases on GaN and SiC, ten of this method's conduction edges were within about 0.8 eV, as often high as low. MgO's was about 3 eV too low, and that of an oxide of Al and Ti 1.5 eV too high. So a change in the barrier for electrons between insulators was no better than predicting none. Where our DFT code holds a lanthanide's 4f shell in the core, it uses pslibrary's PAW files with an added f projector. That projector was set by agreement with VASP, so a repeat in VASP isn't wholly independent.", "caveats": ["The learned potential treated Dy as Y. DFT has Dy with its 4f shell in the core, so the edges leave out any 4f levels.", "By our own rule, a cell is partly crystallised if its cations' strongest Bragg peak is over half a perfect crystal's. Glassy ones have 0.15 to 0.4 of it, and some lie between.", "The hybrid's gaps of these glasses can miss those of real films by about 2 eV either way. Silica's is 9.9 eV against a measured 8.9 (Afanas'ev and Stesmans, 2000), and MgO's barriers on GaN are 2.3 eV for holes and 0.1 for electrons, against a measured 1.2 and 2.8 (Supardan and colleagues, 2019)."], "quench_ps": 14.7, "partly_crystallised": false, "density_g_cm3": 5.58, "optical_permittivity_zz": 3.213, "gap_ev": {"r2scan": 4.482, "hse06": 5.517, "dielectric_dependent_pbe0": 6.85, "dielectric_dependent_pbe0_with_vibrations": 6.584}, "cations": {"Al": {"anions_around": 4.154, "median_bond_angstrom": 1.777}, "Dy": {"anions_around": 6.778, "median_bond_angstrom": 2.339}}, "largest_force_left_ev_angstrom": 0.02, "structure_from_learned_potential": {"lattice_angstrom": [[11.197, 0.0, 0.0], [0.0, 11.197, 0.0], [0.0, 0.0, 11.197]], "sites_fractional": [["Dy", 0.5729, 0.6235, 0.5214], ["O", 0.6781, 0.8672, 0.1489], ["O", 0.0623, 0.5137, 0.6185], ["Al", 0.1307, 0.4741, 0.4846], ["Al", 0.075, 0.8905, 0.2036], ["Dy", 0.7267, 0.8798, 0.6845], ["O", 0.7532, 0.3181, 0.7724], ["Al", 0.0938, 0.4612, 0.0368], ["Al", 0.8723, 0.4373, 0.4126], ["O", 0.4352, 0.4804, 0.2266], ["Al", 0.5834, 0.4305, 0.2558], ["O", 0.2151, 0.5405, 0.3681], ["Dy", 0.4155, 0.5352, 0.037], ["Al", 0.1305, 0.1126, 0.2302], ["Al", 0.2122, 0.162, 0.7702], ["Al", 0.351, 0.641, 0.6623], ["O", 0.5698, 0.4901, 0.8939], ["Dy", 0.332, 0.6898, 0.3257], ["Al", 0.2106, 0.7347, 0.0442], ["O", 0.5934, 0.2304, 0.9288], ["O", 0.0271, 0.4031, 0.3815], ["O", 0.7361, 0.1005, 0.3563], ["O", 0.3752, 0.3258, 0.0317], ["Al", 0.9299, 0.0517, 0.6695], ["O", 0.9846, 0.1761, 0.23], ["O", 0.7849, 0.366, 0.9934], ["Al", 0.2975, 0.8773, 0.7956], ["O", 0.6911, 0.5193, 0.6554], ["O", 0.526, 0.6986, 0.9743], ["O", 0.1924, 0.9973, 0.7643], ["O", 0.2862, 0.5131, 0.7292], ["O", 0.855, 0.3734, 0.5555], ["O", 0.8131, 0.7178, 0.5955], ["Dy", 0.4907, 0.17, 0.1001], ["Dy", 0.4695, 0.8595, 0.0616], ["Dy", 0.7391, 0.6922, 0.2305], ["O", 0.6851, 0.5132, 0.1736], ["O", 0.1167, 0.2431, 0.6754], ["O", 0.7162, 0.7148, 0.8087], ["O", 0.0761, 0.7728, 0.9375], ["Al", 0.5207, 0.3372, 0.4806], ["O", 0.6096, 0.2806, 0.2141], ["O", 0.8618, 0.9538, 0.9737], ["O", 0.3566, 0.7083, 0.1314], ["Dy", 0.2841, 0.367, 0.3028], ["Al", 0.6625, 0.3681, 0.897], ["O", 0.6724, 0.0359, 0.787], ["O", 0.9649, 0.4553, 0.1315], ["Dy", 0.0582, 0.9921, 0.9183], ["O", 0.6357, 0.2538, 0.5551], ["Al", 0.9916, 0.3338, 0.2373], ["O", 0.8349, 0.6421, 0.0641], ["O", 0.2988, 0.8331, 0.9443], ["Al", 0.7992, 0.6168, 0.7085], ["O", 0.5344, 0.0407, 0.4948], ["O", 0.4739, 0.9959, 0.2282], ["Dy", 0.6017, 0.9015, 0.3464], ["O", 0.3493, 0.8807, 0.4527], ["O", 0.6088, 0.4487, 0.4101], ["O", 0.9383, 0.1465, 0.7959], ["O", 0.2042, 0.5748, 0.0067], ["O", 0.2439, 0.7581, 0.7], ["O", 0.2345, 0.3551, 0.5225], ["Al", 0.5783, 0.6399, 0.8429], ["O", 0.832, 0.339, 0.2901], ["O", 0.467, 0.4138, 0.6011], ["O", 0.5871, 0.8274, 0.5502], ["O", 0.7851, 0.8324, 0.384], ["O", 0.2666, 0.0855, 0.5468], ["Al", 0.458, 0.9144, 0.5655], ["Al", 0.8017, 0.9609, 0.119], ["Al", 0.158, 0.1982, 0.5241], ["Dy", 0.1176, 0.6018, 0.795], ["O", 0.5553, 0.7122, 0.3266], ["O", 0.0298, 0.0736, 0.5453], ["Al", 0.7181, 0.3678, 0.6294], ["Dy", 0.7771, 0.1411, 0.9117], ["O", 0.1771, 0.2022, 0.3631], ["Al", 0.2426, 0.2456, 0.0444], ["O", 0.4585, 0.0315, 0.967], ["Al", 0.3276, 0.3762, 0.658], ["O", 0.0103, 0.8221, 0.4673], ["O", 0.7532, 0.112, 0.1154], ["O", 0.1102, 0.0058, 0.102], ["Al", 0.7487, 0.2116, 0.2399], ["Dy", 0.8835, 0.7548, 0.9235], ["O", 0.9193, 0.5938, 0.8006], ["Al", 0.6764, 0.1139, 0.5023], ["O", 0.1274, 0.9794, 0.3275], ["O", 0.347, 0.2397, 0.742], ["Dy", 0.9695, 0.3548, 0.7377], ["O", 0.3822, 0.6406, 0.511], ["O", 0.1768, 0.1713, 0.924], ["O", 0.9261, 0.9107, 0.7395], ["O", 0.1511, 0.3459, 0.1342], ["Dy", 0.4962, 0.1111, 0.801], ["O", 0.7976, 0.0411, 0.5736], ["O", 0.0678, 0.4254, 0.8879], ["O", 0.4927, 0.6676, 0.7174], ["Al", 0.8156, 0.4854, 0.0856], ["Dy", 0.9177, 0.9951, 0.3921], ["Al", 0.8836, 0.7318, 0.46], ["O", 0.8515, 0.5938, 0.3852], ["O", 0.1467, 0.7586, 0.1879], ["O", 0.2827, 0.1561, 0.1724], ["Dy", 0.3519, 0.0783, 0.3678], ["O", 0.43, 0.2602, 0.3823], ["O", 0.918, 0.9056, 0.2098], ["O", 0.4219, 0.9367, 0.7157], ["Dy", 0.165, 0.914, 0.5484]]}, "structure_after_r2scan": {"lattice_angstrom": [[11.48, -0.227, -0.203], [-0.227, 10.983, 0.125], [-0.203, 0.125, 11.061]], "sites_fractional": [["Dy", 0.5675, 0.6206, 0.5236], ["O", 0.6755, 0.8719, 0.1465], ["O", 0.0701, 0.5142, 0.6168], ["Al", 0.1346, 0.4787, 0.4823], ["Al", 0.0729, 0.8902, 0.2038], ["Dy", 0.7252, 0.8784, 0.6888], ["O", 0.76, 0.3184, 0.7834], ["Al", 0.0913, 0.4568, 0.0376], ["Al", 0.8722, 0.4393, 0.4138], ["O", 0.4394, 0.4706, 0.2169], ["Al", 0.5815, 0.4238, 0.255], ["O", 0.2139, 0.5461, 0.3614], ["Dy", 0.4119, 0.5344, 0.0308], ["Al", 0.1267, 0.1176, 0.2319], ["Al", 0.2179, 0.1609, 0.7683], ["Al", 0.3541, 0.6453, 0.6665], ["O", 0.5735, 0.4848, 0.8995], ["Dy", 0.3295, 0.7055, 0.3259], ["Al", 0.2138, 0.7359, 0.0454], ["O", 0.5963, 0.2247, 0.9298], ["O", 0.022, 0.4031, 0.39], ["O", 0.7326, 0.104, 0.3572], ["O", 0.3706, 0.3241, 0.02], ["Al", 0.9312, 0.0499, 0.6646], ["O", 0.9813, 0.1704, 0.2476], ["O", 0.7831, 0.362, 0.0102], ["Al", 0.2986, 0.8801, 0.7932], ["O", 0.6896, 0.5143, 0.6591], ["O", 0.5324, 0.6962, 0.9789], ["O", 0.1933, 0.9949, 0.7623], ["O", 0.2906, 0.5132, 0.7362], ["O", 0.8511, 0.3712, 0.5571], ["O", 0.8001, 0.7177, 0.5931], ["Dy", 0.4795, 0.1701, 0.0908], ["Dy", 0.4721, 0.8572, 0.0594], ["Dy", 0.7324, 0.6954, 0.2295], ["O", 0.6855, 0.5101, 0.1782], ["O", 0.1224, 0.2424, 0.6724], ["O", 0.7222, 0.7084, 0.8147], ["O", 0.08, 0.7804, 0.9433], ["Al", 0.5202, 0.3356, 0.4875], ["O", 0.6058, 0.2728, 0.2107], ["O", 0.8604, 0.9505, 0.9698], ["O", 0.358, 0.7038, 0.1304], ["Dy", 0.2875, 0.3742, 0.3033], ["Al", 0.6673, 0.3674, 0.9055], ["O", 0.6693, 0.0339, 0.786], ["O", 0.9715, 0.4516, 0.1353], ["Dy", 0.0545, 0.9942, 0.9119], ["O", 0.6313, 0.2503, 0.567], ["Al", 0.9883, 0.3305, 0.2472], ["O", 0.8396, 0.6412, 0.0756], ["O", 0.3044, 0.8233, 0.9397], ["Al", 0.7984, 0.6155, 0.7114], ["O", 0.5338, 0.0421, 0.4893], ["O", 0.4695, 0.9938, 0.2223], ["Dy", 0.6031, 0.9063, 0.3437], ["O", 0.3444, 0.8821, 0.4502], ["O", 0.6081, 0.4459, 0.4113], ["O", 0.9383, 0.1467, 0.791], ["O", 0.1992, 0.5749, 0.006], ["O", 0.2453, 0.7573, 0.6963], ["O", 0.2376, 0.3619, 0.5211], ["Al", 0.5837, 0.6376, 0.8492], ["O", 0.8313, 0.3422, 0.285], ["O", 0.4661, 0.4197, 0.5991], ["O", 0.5852, 0.829, 0.5494], ["O", 0.7809, 0.8372, 0.3823], ["O", 0.2649, 0.0886, 0.542], ["Al", 0.4588, 0.9113, 0.562], ["Al", 0.8058, 0.9567, 0.1156], ["Al", 0.1605, 0.2009, 0.5203], ["Dy", 0.121, 0.6036, 0.794], ["O", 0.5516, 0.7138, 0.3263], ["O", 0.0289, 0.0754, 0.542], ["Al", 0.7228, 0.365, 0.6365], ["Dy", 0.7795, 0.1413, 0.9089], ["O", 0.1783, 0.2104, 0.3589], ["Al", 0.2398, 0.2444, 0.0418], ["O", 0.448, 0.0297, 0.9552], ["Al", 0.3313, 0.381, 0.6593], ["O", 0.0015, 0.8267, 0.4721], ["O", 0.7672, 0.1109, 0.115], ["O", 0.0955, 0.0159, 0.1026], ["Al", 0.7435, 0.2115, 0.2332], ["Dy", 0.8916, 0.7501, 0.9273], ["O", 0.9258, 0.6003, 0.7953], ["Al", 0.6763, 0.1156, 0.5035], ["O", 0.1269, 0.9796, 0.3302], ["O", 0.3506, 0.2401, 0.741], ["Dy", 0.9779, 0.3485, 0.73], ["O", 0.3813, 0.6443, 0.5136], ["O", 0.175, 0.1695, 0.9188], ["O", 0.9247, 0.9083, 0.7417], ["O", 0.1532, 0.3393, 0.1317], ["Dy", 0.4997, 0.1134, 0.7918], ["O", 0.7969, 0.0424, 0.574], ["O", 0.0637, 0.4229, 0.8866], ["O", 0.4962, 0.6689, 0.7222], ["Al", 0.8189, 0.4814, 0.1048], ["Dy", 0.9159, 0.0011, 0.3861], ["Al", 0.8752, 0.7356, 0.462], ["O", 0.8512, 0.5962, 0.3839], ["O", 0.1616, 0.7709, 0.1904], ["O", 0.2808, 0.1528, 0.1727], ["Dy", 0.3506, 0.0784, 0.3628], ["O", 0.4277, 0.2627, 0.385], ["O", 0.9183, 0.8927, 0.2085], ["O", 0.4193, 0.9369, 0.7098], ["Dy", 0.1641, 0.915, 0.5438]]}, "run_times": ["r²SCAN and HSE06 on the channel's crystal in our DFT code (4 atoms): 11 s on 16 vCPUs (Intel Xeon).", "melt, quench and vibrations of the glass with PET-MAD, 6 runs (110 atoms): 1,160 to 1,350 s each on 4 vCPUs (Intel Xeon).", "r²SCAN relaxation of the glass in our DFT code, 6 runs (110 atoms): 170 to 516 s each on 16 vCPUs (Intel Xeon).", "levels of the glass in our DFT code, once with HSE06 and twice with dielectric-dependent PBE0, 6 runs (110 atoms): 285 to 752 s each on 16 vCPUs (Intel Xeon).", "melt and quench of the insulator on the channel with PET-MAD, 10 runs (297 atoms): 552 to 1,743 s each on 16 vCPUs (AMD EPYC, Intel Xeon).", "r²SCAN relaxation of the stack in our DFT code, 10 runs (387 atoms): 544 to 1,242 s each on 16 vCPUs (Intel Xeon)."]}